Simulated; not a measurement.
{"formula": "Ca3GaSb3", "space_group": "Cmce", "property": "relaxed structure and formation energy", "method": {"name": "r²SCAN+rVV10", "program": "dft"}, "notes": ["A learned potential took the relaxation's first steps, and DFT finished it. No distortion of lower symmetry was looked for, except any that an order of spins or orbitals brings, so the crystal may be unstable against one.", "The values with spin–orbit coupling rest on a further run, with no atom moved. All the others leave it out.", "The hull is built from a list of measured and predicted phases of these elements, in the same method. Most of those were relaxed by a learned potential and then loosely by DFT, which in a few left the potential's cell as it was.", "A label such as Ca1 counts that element's sites, in the structure's order.", "The formation energy is relative to fcc Ca, α-Ga and rhombohedral Sb.", "Its band edges weren't searched for again with spin–orbit coupling, so its gap with that may be too wide. Its two gaps alone don't show whether spin–orbit coupling has inverted the bands."], "caution": "Some of these results are doubtful; see the notes after them.", "values": {"formation_energy_eV_per_atom": -0.976, "energy_above_hull_meV_per_atom": 16, "cohesive_energy_eV_per_atom": 3.56, "band_gap_eV": 0.14, "gap_is_direct": true, "least_direct_gap_eV": 0.14, "density_g_per_cm3": 4.41, "volume_Å3_per_atom": 29.9, "magnetic_order": "none", "formation_energy_with_spin_orbit_eV_per_atom": -0.977, "band_gap_with_spin_orbit_eV": 0.05, "least_direct_gap_with_spin_orbit_eV": 0.05, "dimensions_of_bonding": 3, "is_polar": false, "nearest_neighbours_Å": {"Ga–Sb": 2.65, "Ca–Ga": 3.07, "Ca–Sb": 3.16}, "neighbours": {"Ca1": "6 Sb at 3.16 to 3.44 Å and 2 Ga at 3.21 Å", "Ca2": "1 Ga at 3.07 Å and 6 Sb at 3.17 to 3.53 Å", "Ga": "4 Sb (2 at 2.65 and 2 at 2.70 Å) and 4 Ca (2 at 3.07 and 2 at 3.21 Å)", "Sb1": "2 Ga at 2.70 Å (81° apart) and 6 Ca at 3.16 to 3.53 Å", "Sb2": "1 Ga at 2.65 Å and 6 Ca at 3.17 to 3.44 Å"}, "shortest_distances_of_other_pairs_Å": {"Ga–Ga": 3.51}, "lowest_mixture_of_other_formulas": [{"formula": "Ca5Ga2Sb6", "space_group": "Pbam", "share_of_atoms": 0.464, "formation_energy_eV_per_atom": -0.92, "structure_is_from": "the Materials Project"}, {"formula": "Ca11GaSb9", "space_group": "Iba2", "share_of_atoms": 0.375, "formation_energy_eV_per_atom": -1.167, "structure_is_from": "the Materials Project"}, {"formula": "CaGaSb", "space_group": "Cmcm", "share_of_atoms": 0.161, "formation_energy_eV_per_atom": -0.79, "structure_is_from": "Alexandria"}], "energy_above_that_mixture_meV_per_atom": 16}, "structure": {"cell": {"a": 19.728, "b": 6.582, "c": 12.894}, "sites": [["Ca", "8f", 0, 0.1981, 0.1411], ["Ca", "16g", 0.1768, 0.2056, 0.8733], ["Ga", "8d", 0.4111, 0, 0], ["Sb", "8f", 0, 0.2179, 0.3859], ["Sb", "16g", 0.1626, 0.2263, 0.6274]], "relaxed_in": "r²SCAN+rVV10", "before_relaxation": {"source": "a calculated one from the Alexandria database", "space_group": "Cmce", "cell": {"a": 19.944, "b": 6.648, "c": 12.996}, "sites": [["Ca", "8f", 0, 0.1982, 0.1403], ["Ca", "16g", 0.1773, 0.2052, 0.8744], ["Ga", "8d", 0.4111, 0, 0], ["Sb", "8f", 0, 0.2183, 0.385], ["Sb", "16g", 0.1628, 0.2275, 0.6287]]}}, "notes_on_the_results": {"notes": ["With a gap as narrow as this crystal's, r²SCAN+rVV10 can put the wrong valley lowest, as it does in Ge.", "Another structure of this formula, one built by analogy with a form of Ca₃AlSb₃, in space group Pnma, lies 14 meV per atom below the crystal. That structure has a formation energy of −0.990 eV per atom and 29.1 Å³ per atom, and is listed with 28 atoms in its primitive cell. On its own mesh of k-points, that structure's gap is zero in r²SCAN+rVV10.", "No moments survive from a start with parallel spins.", "The band gap is direct, at Γ.", "In r²SCAN+rVV10, a gap as narrow as this crystal's is often half the real one, or less."], "on_the_method": {"known_error": "On compounds with a large volume per atom in our tests, it missed measured formation enthalpies by 0.06 eV per atom and volumes by 1.7% on average. Its competing phases and elements may have used any of our builds. Put on one zero, their energies agreed within 0.13 meV per atom in nine of ten, but about one magnetic run in fifty ended in another state."}}, "run_times": {"relaxation_and_ground_state": ["The learned potential PET-MAD, first guess at the structure, which DFT may not use (28 atoms): 16 s on 4 vCPUs (AMD EPYC).", "r²SCAN+rVV10 single point, 3 runs (28 atoms): from 13 s (16 k-points, spin-polarised, light settings) to 25 s (48 k-points) on 16 vCPUs (Intel Xeon), summing to 61 s.", "r²SCAN+rVV10 single point, 2 runs (28 atoms, 16 k-points): 25 s (light settings) and 34 s on 4 vCPUs (Intel Xeon).", "r²SCAN+rVV10 relaxation (28 atoms, 24 k-points, 5 steps): 15 s on 16 vCPUs (AMD EPYC).", "r²SCAN+rVV10 single point with band energies, 2 runs (28 atoms, 45 k-points): 9 s (bands at 4 k-points) and 47 s (bands at 49 k-points) on 16 vCPUs.", "r²SCAN+rVV10+SOC single point with band energies (28 atoms, 16 k-points, bands at 9 k-points): 60 s on 16 vCPUs (Intel Xeon).", "Together these used 56 vCPU-minutes."]}}